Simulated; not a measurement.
{"series": "Selective deposition: HfCpCl₃ [trichloro(cyclopentadienyl)hafnium], with no inhibitor, on two surfaces. The first is bare Cu(111), and the second is each member in turn", "what_changes": "the second surface", "about": "These values are gathered from the members' own records, and the series may have further members that aren't given here. A pair of members is compared in the methods that have both. The methods disagree on it if two put it in opposite orders, each by more than any stated margin, and it's otherwise too close to tell if one is within that margin. Signs are counted likewise. A percentage is null where the mean size is within the margin. Agreement between methods doesn't show that they're right.", "quantities": [{"quantity": "the precursor's binding energy on the first clean surface less that on the second, in eV, which is negative where the first binds it more strongly", "methods_and_checks": ["Plane-wave PAW DFT, on periodic slabs. Learned potentials quenched any glass and proposed the poses and paths, and r²SCAN+rVV10 refined the lowest, so it gives the structures, bond lengths and charges. The other functionals' energies are single points on those structures, with hybrids only where the slab has a gap. A lower pose or path may exist, and only a few sorts of first reaction were searched. This method's transition states missed our check against measurements: r²SCAN+rVV10 put 18 of 19, mostly of small molecules on silicon and metals, lower against the gas than experiments do, and was off by 0.38 eV on average (76% of their mean size, or 3.7 decades in a rate at 250 °C), and rev-vdW-DF2 by 0.30 eV (59%). A second check judged r²SCAN+rVV10's mean errors by pass marks that we fixed beforehand. Its measurements are mostly of small molecules, and its desorptions mostly of weakly bound ones, near 200 K. The 55 free-energy barriers to desorption from metals were 22% off, mostly too high, which passes, but is no better than guessing one value for all (rev-vdW-DF2 was 30% off, mostly too low, and misses). Without Au and Ag r²SCAN+rVV10's error is 32%, which would miss. The 31 on bare oxides and graphite were 18% off, which passes (rev-vdW-DF2 was 29% off, and misses). The 20 prefactors of desorption were 1.5 decades off, mostly too high, which only just passes, but is no better than guessing one value for all. The 16 free-energy barriers to a first reaction on metals were 26% off, mostly too low, which misses (rev-vdW-DF2 was 26% off, mostly too low, and misses). The 14 free-energy barriers to a layer's decomposition on metals were 51% off, mostly too high, which misses, and is no better than guessing one value for all (rev-vdW-DF2 was 50% off, and misses). The worst was four times too high, in a perfect layer that left its fragments no free site, and 3 more layers gave no value. The 10 chances that a precursor reacts at a collision were 4.2 decades off, too high in 8, which misses, and is no better than guessing one value for all (rev-vdW-DF2 was 4.0 decades off, too high in 8, and misses). About half of those references are our estimates from the dose that saturates a face, whereas the calculation is for its best site. The 12 chances that H₂ or CH₄ reacts at a collision with a metal were 1.6 decades off, too high in 12, which passes (rev-vdW-DF2 was 1.0 decades off, too high in 10, and passes). The 43 full layers' densities were 27% off, which misses. On metals the outcome was right for 42 of 43 molecules that react on heating, and 18 of 27 that leave whole, which misses. Another 5 of its slowest cases hadn't ended. No rate was checked for a precursor of Mo, Ru or Hf, on a native oxide, or for any precursor on a layer. These are calculated steps on ideal slabs, and no forecast of whether or where a film grows, even where the methods agree. A rule that we built on such steps called 22 of 50 published cases of selective deposition rightly (44%), where always saying “no selectivity” gets 25."], "members": [{"member": "AlN(0001), with NH₂ on three in four of the top Al atoms and NH₃ on the rest", "r²SCAN+rVV10": -0.52, "rev-vdW-DF2": -0.1, "optB88-vdW": 0.03}, {"member": "amorphous Al₂O₃ with 7.2 OH per nm²", "note": "Its binding on Al₂O₃ has these doubts. One of the face's protons moved to, or well towards, another atom under the bound molecule. The binding includes that, and no barrier to it was searched for.", "r²SCAN+rVV10": 0.71, "rev-vdW-DF2": 0.9, "optB88-vdW": 1.11}, {"member": "amorphous HfO₂ with 6.7 OH per nm²", "r²SCAN+rVV10": 1.24, "rev-vdW-DF2": 1.29, "optB88-vdW": 1.47}, {"member": "amorphous SiO₂ with 4.1 OH per nm²", "r²SCAN+rVV10": -0.03, "rev-vdW-DF2": 0.19, "optB88-vdW": 0.39}, {"member": "amorphous Ta₂O₅ with 4.7 OH per nm²", "note": "Its binding on Ta₂O₅ has these doubts. One of the face's protons moved to, or well towards, another atom under the bound molecule. The binding includes that, and no barrier to it was searched for.", "r²SCAN+rVV10": 0.89, "rev-vdW-DF2": 1.15, "optB88-vdW": 1.29}, {"member": "amorphous TiO₂ with 4.1 OH per nm²", "r²SCAN+rVV10": 0.66, "rev-vdW-DF2": 0.79, "optB88-vdW": 0.97}, {"member": "hydroxylated monoclinic ZrO₂(-111), with 4.5 bridging OH per nm²", "note": "Its binding on ZrO₂ has these doubts. The face has rearranged under the bound molecule, in that 1 of its Zr–O bonds parted. The binding includes that, and no barrier to it was searched for.", "r²SCAN+rVV10": 1.78, "rev-vdW-DF2": 1.8, "optB88-vdW": 1.97}, {"member": "methylated amorphous SiO₂ (a model of SiOCH), with 2.8 Si–CH₃ and 1.4 OH per nm²", "r²SCAN+rVV10": -0.38, "rev-vdW-DF2": -0.04, "optB88-vdW": 0.14}, {"member": "β-Si₃N₄(0001) with 6.0 OH and 6.0 NH per nm²", "note": "Its binding on hydroxylated Si₃N₄ has these doubts. One of the face's protons moved to, or well towards, another atom under the bound molecule. The binding includes that, and no barrier to it was searched for.", "r²SCAN+rVV10": 0.02, "rev-vdW-DF2": 0.32, "optB88-vdW": 0.52}], "agreement": {"margin": 0.05, "all methods": {"on_each_member's_sign": {"agree": 5, "disagree": 1, "too_close_to_tell": 3}, "on_each_pair's_order": {"agree": 34, "disagree": 0, "too_close_to_tell": 2}}, "rev-vdW-DF2 against r²SCAN+rVV10": {"on_each_member's_sign": {"agree": 6, "disagree": 0, "too_close_to_tell": 3}, "on_each_pair's_order": {"agree": 34, "disagree": 0, "too_close_to_tell": 2}, "mean_difference": 0.214, "mean_absolute_difference_as_percent_of_the_mean_size": 31.0, "mean_absolute_difference_in_changes_between_members_as_percent_of_their_mean_size": 17.4}, "optB88-vdW against r²SCAN+rVV10": {"on_each_member's_sign": {"agree": 5, "disagree": 1, "too_close_to_tell": 3}, "on_each_pair's_order": {"agree": 34, "disagree": 0, "too_close_to_tell": 2}, "mean_difference": 0.391, "mean_absolute_difference_as_percent_of_the_mean_size": 56.5, "mean_absolute_difference_in_changes_between_members_as_percent_of_their_mean_size": 16.3}}}]}